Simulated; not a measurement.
{"material": "Y(0001) on MoN(10−11) (δ-MoN structure)", "family": "metal films on ceramics with which they would react", "design": {"metal": "Y(0001)", "substrate": "MoN(10-11)"}, "interface": "Y(0001) on MoN(10−11) (δ-MoN structure)", "metal_structure": "hcp", "model": "A clean film on a clean face, at 0 K. It is strained to a common cell with at least six of its atoms to a layer, and never to a smaller one or a multiple of that, even where the two lattices match, so it usually meets the face at many different sites. The work of adhesion is the work to part them, or twice the metal's surface energy if that is less. The contact angle follows from it by the Young–Dupré equation.", "method": "r²SCAN+rVV10 with PAW at 450 eV, in the DFT code. The learned potential PET-MAD searched for the face's reconstruction and the film's placing, and DFT relaxed the lowest that it found, with the ceramic's lower half held and the film's outer layers rigid. There is no dipole correction. Each material's crystal and surface energy, and an insulator's band edges, were calculated once beforehand, and aren't among this design's timed runs.", "check_against_measurements": {"summary": "This method failed its check. On 45 pairs that would react, changes in the work of adhesion were 1.3 J/m² from those of liquid drops, mostly read at second hand, where 0.45 was allowed and predicting none gives 0.94. Under half of the large changes had the right sign. The drops' works were divided by 0.78, for temperature. A real drop lies on the products of its reaction, while this film lies on the unreacted crystal. The angle was not scored, and the height and any barrier are unchecked.", "properties": {}}, "known_limit": "The work to part is the strained film's, while the metal's surface energy is the unstrained one. The contact angle, the cap on the work of adhesion and any interface energy therefore mix the two, and may be biased where the strain changes the film's area by over 5%, as it does in this cell. The size of that bias wasn't calculated.", "warnings": ["To fit the cell, the film is strained by over 7% in one direction, far more than a thick film would hold. The work to part is that strained film's, while the metal's surface energy, which sets the contact angle and caps the work of adhesion, is the unstrained one."], "work_of_adhesion_J_per_m2": 2.42, "work_to_part_J_per_m2": 3.62, "work_to_part_before_sides_relax_J_per_m2": 4.53, "work_to_part_by_PET_MAD_J_per_m2": 3.06, "given_back_as_sides_relax_J_per_m2": {"film": 0.72, "ceramic": 0.18}, "contact_angle_degrees": 0, "metal_surface_energy_J_per_m2": 1.21, "ceramic_surface_energy_mean_of_both_faces_J_per_m2": 2.66, "first_layer_above_highest_ceramic_atom_angstrom": 1.74, "first_layer_to_nearest_ceramic_atom": {"Y–N": {"least_angstrom": 2.35, "mean_angstrom": 2.51, "film_atoms": 8, "film_atoms_near_the_least": 7, "near_means_within_angstrom": 0.35}, "Y–Mo": {"least_angstrom": 2.75, "mean_angstrom": 2.85, "film_atoms": 8, "film_atoms_near_the_least": 8, "near_means_within_angstrom": 0.35}}, "in_the_top_angstrom_of_a_cell_of_the_bare_face": "4 N and 4 Mo", "area_angstrom2": 85.9, "film_principal_strains": [0.0229, -0.0988], "angle_as_laid_between_film_shortest_in_plane_bond_and_face_shortest_repeat_degrees": 33.2, "k_mesh": [5, 2, 1], "crystals": ["MoN is indexed in P63mc, with a = 5.723 Å, c = 5.630 Å, as DFT relaxed it. It started from the Crystallography Open Database's entry 1532798, which PET-MAD relaxed first."], "structure_relaxed_by_PET_MAD": {"cell_angstrom": [[-2.04, 5.347, 0.0], [-14.016, -5.347, 0.0], [0.0, 0.0, 31.646]], "elements": ["N", "N", "N", "N", "Mo", "Mo", "Mo", "Mo", "Mo", "Mo", "Mo", "Mo", "N", "N", "N", "N", "N", "N", "N", "N", "Mo", "Mo", "Mo", "Mo", "Mo", "Mo", "Mo", "Mo", "N", "N", "N", "N", "N", "N", "N", "N", "Mo", "Mo", "Mo", "Mo", "Mo", "Mo", "Mo", "Mo", "N", "N", "N", "N", "N", "N", "N", "N", "Mo", "Mo", "Mo", "Mo", "Mo", "Mo", "Mo", "Mo", "N", "N", "N", "N", "N", "N", "N", "N", "Mo", "Mo", "Mo", "Mo", "Mo", "Mo", "Mo", "Mo", "N", "N", "N", "N", "N", "N", "N", "N", "Mo", "Mo", "Mo", "Mo", "Mo", "Mo", "Mo", "Mo", "N", "N", "N", "N", "Y", "Y", "Y", "Y", "Y", "Y", "Y", "Y", "Y", "Y", "Y", "Y", "Y", "Y", "Y", "Y", "Y", "Y", "Y", "Y", "Y", "Y", "Y", "Y", "Y", "Y", "Y", "Y", "Y", "Y", "Y", "Y"], "positions_angstrom": [[-5.031, 4.206, 5.5], [-11.019, -1.142, 5.5], [-4.025, 1.526, 5.52], [-12.053, 1.526, 5.52], [-1.941, 2.321, 5.948], [-9.969, 2.321, 5.948], [-4.831, -0.323, 5.96], [-12.859, -0.323, 5.96], [-5.856, 2.369, 5.959], [-11.844, -2.978, 5.959], [-2.977, 4.99, 5.964], [-8.965, -0.358, 5.964], [-6.966, 0.403, 6.04], [-14.994, 0.403, 6.04], [-5.957, -2.271, 6.036], [-13.986, -2.271, 6.036], [-1.997, 0.79, 7.403], [-10.025, 0.79, 7.403], [-3.0, 3.429, 7.4], [-8.989, -1.918, 7.4], [-5.073, 4.184, 7.582], [-11.061, -1.164, 7.582], [-7.022, -1.127, 7.509], [-15.05, -1.127, 7.509], [-8.029, 1.51, 7.502], [-14.017, -3.837, 7.502], [-4.049, 1.525, 7.6], [-10.037, -3.823, 7.6], [-6.006, 2.297, 8.037], [-11.995, -3.05, 8.037], [-4.983, -0.368, 8.037], [-13.012, -0.368, 8.037], [-8.805, 2.761, 9.15], [-14.794, -2.587, 9.15], [-7.881, 0.061, 9.165], [-13.87, -5.287, 9.165], [-5.819, 0.828, 9.644], [-13.848, 0.828, 9.644], [-2.784, 3.406, 9.602], [-8.772, -1.941, 9.602], [-1.848, 0.952, 9.602], [-9.876, 0.952, 9.602], [-4.758, -1.815, 9.653], [-12.786, -1.815, 9.653], [-2.736, -1.044, 9.768], [-10.764, -1.044, 9.768], [-3.882, 1.582, 9.885], [-9.87, -3.766, 9.885], [-5.911, -0.728, 11.16], [-13.936, -0.737, 11.159], [-6.908, 1.959, 11.153], [-12.898, -3.381, 11.153], [-8.962, 2.676, 11.317], [-14.943, -2.674, 11.308], [-4.93, 2.78, 11.295], [-10.916, -2.574, 11.296], [-3.874, -0.015, 11.298], [-11.904, -0.008, 11.296], [-7.974, 0.058, 11.286], [-13.969, -5.29, 11.293], [-1.918, 0.801, 11.81], [-9.948, 0.806, 11.806], [-2.907, 3.488, 11.794], [-8.896, -1.866, 11.796], [-4.678, 1.279, 12.884], [-10.689, -4.078, 12.895], [-5.729, 3.936, 12.942], [-11.693, -1.402, 12.933], [-3.735, 4.682, 13.472], [-9.707, -0.654, 13.438], [-6.668, 1.98, 13.343], [-12.69, -3.271, 13.348], [-5.695, -0.574, 13.347], [-13.69, -0.674, 13.339], [-2.709, 2.046, 13.439], [-8.715, -3.312, 13.473], [-8.736, 2.792, 13.523], [-14.72, -2.557, 13.507], [-7.721, 0.12, 13.507], [-13.71, -5.23, 13.524], [-3.749, 3.143, 15.066], [-9.753, -2.161, 15.055], [-2.739, 0.508, 15.043], [-10.757, 0.472, 15.059], [-4.768, 1.233, 15.032], [-12.963, 1.143, 14.996], [-0.734, 1.247, 14.989], [-8.771, 1.256, 14.989], [-1.757, 3.927, 14.993], [-7.744, -1.425, 14.991], [-5.972, 3.834, 15.01], [-11.789, -1.422, 15.04], [-5.725, -0.662, 15.523], [-13.768, -0.659, 15.514], [-6.755, 2.018, 15.513], [-12.719, -3.336, 15.519], [-4.301, 4.515, 17.082], [-4.549, 7.481, 17.283], [-8.179, 3.013, 17.333], [-8.204, 6.079, 17.399], [-11.321, 1.84, 17.085], [-11.556, 4.81, 17.286], [-15.177, 0.346, 17.33], [-15.225, 3.399, 17.4], [-6.914, 4.32, 20.358], [-6.325, 7.645, 20.331], [-10.439, 2.994, 20.342], [-9.834, 6.277, 20.427], [-13.924, 1.647, 20.36], [-13.336, 4.97, 20.328], [-3.428, 5.669, 20.342], [-16.843, 3.605, 20.428], [-4.961, 4.238, 23.304], [-4.229, 7.58, 23.304], [-8.465, 2.901, 23.304], [-7.733, 6.243, 23.304], [-11.969, 1.564, 23.304], [-11.237, 4.906, 23.304], [-15.473, 0.228, 23.304], [-14.741, 3.57, 23.304], [-7.053, 4.461, 26.146], [-6.321, 7.803, 26.146], [-10.557, 3.124, 26.146], [-9.825, 6.466, 26.146], [-14.061, 1.787, 26.146], [-13.329, 5.129, 26.146], [-3.549, 5.798, 26.146], [-16.834, 3.792, 26.146]]}, "structure_relaxed_by_DFT": {"cell_angstrom": [[-2.04, 5.347, 0.0], [-14.016, -5.347, 0.0], [0.0, 0.0, 31.646]], "elements": ["N", "N", "N", "N", "Mo", "Mo", "Mo", "Mo", "Mo", "Mo", "Mo", "Mo", "N", "N", "N", "N", "N", "N", "N", "N", "Mo", "Mo", "Mo", "Mo", "Mo", "Mo", "Mo", "Mo", "N", "N", "N", "N", "N", "N", "N", "N", "Mo", "Mo", "Mo", "Mo", "Mo", "Mo", "Mo", "Mo", "N", "N", "N", "N", "N", "N", "N", "N", "Mo", "Mo", "Mo", "Mo", "Mo", "Mo", "Mo", "Mo", "N", "N", "N", "N", "N", "N", "N", "N", "Mo", "Mo", "Mo", "Mo", "Mo", "Mo", "Mo", "Mo", "N", "N", "N", "N", "N", "N", "N", "N", "Mo", "Mo", "Mo", "Mo", "Mo", "Mo", "Mo", "Mo", "N", "N", "N", "N", "Y", "Y", "Y", "Y", "Y", "Y", "Y", "Y", "Y", "Y", "Y", "Y", "Y", "Y", "Y", "Y", "Y", "Y", "Y", "Y", "Y", "Y", "Y", "Y", "Y", "Y", "Y", "Y", "Y", "Y", "Y", "Y"], "positions_angstrom": [[-5.031, 4.206, 5.5], [-11.019, -1.142, 5.5], [-4.025, 1.526, 5.52], [-12.053, 1.526, 5.52], [-1.941, 2.321, 5.948], [-9.969, 2.321, 5.948], [-4.831, -0.323, 5.96], [-12.859, -0.323, 5.96], [-5.856, 2.369, 5.959], [-11.844, -2.978, 5.959], [-2.977, 4.99, 5.964], [-8.965, -0.358, 5.964], [-6.966, 0.403, 6.04], [-14.994, 0.403, 6.04], [-5.957, -2.271, 6.036], [-13.986, -2.271, 6.036], [-1.997, 0.79, 7.403], [-10.025, 0.79, 7.403], [-3.0, 3.429, 7.4], [-8.989, -1.918, 7.4], [-5.073, 4.184, 7.582], [-11.061, -1.164, 7.582], [-7.022, -1.127, 7.509], [-15.05, -1.127, 7.509], [-8.029, 1.51, 7.502], [-14.017, -3.837, 7.502], [-4.049, 1.525, 7.6], [-10.037, -3.823, 7.6], [-6.006, 2.297, 8.037], [-11.995, -3.05, 8.037], [-4.983, -0.368, 8.037], [-13.012, -0.368, 8.037], [-8.805, 2.761, 9.15], [-14.794, -2.587, 9.15], [-7.881, 0.061, 9.165], [-13.87, -5.287, 9.165], [-5.819, 0.828, 9.644], [-13.848, 0.828, 9.644], [-2.784, 3.406, 9.602], [-8.772, -1.941, 9.602], [-1.848, 0.952, 9.602], [-9.876, 0.952, 9.602], [-4.758, -1.815, 9.653], [-12.786, -1.815, 9.653], [-2.736, -1.044, 9.768], [-10.764, -1.044, 9.768], [-3.882, 1.582, 9.885], [-9.87, -3.766, 9.885], [-5.911, -0.736, 11.141], [-13.942, -0.737, 11.14], [-6.886, 1.972, 11.146], [-12.876, -3.375, 11.142], [-8.913, 2.639, 11.328], [-14.895, -2.703, 11.315], [-4.927, 2.794, 11.314], [-10.91, -2.569, 11.313], [-3.873, -0.016, 11.306], [-11.905, -0.005, 11.306], [-7.956, 0.096, 11.295], [-13.954, -5.242, 11.308], [-1.914, 0.803, 11.806], [-9.941, 0.802, 11.803], [-2.872, 3.493, 11.756], [-8.855, -1.863, 11.758], [-4.708, 1.282, 12.859], [-10.706, -4.075, 12.873], [-5.763, 3.918, 12.924], [-11.74, -1.425, 12.909], [-3.722, 4.606, 13.425], [-9.696, -0.736, 13.368], [-6.69, 1.972, 13.335], [-12.705, -3.323, 13.329], [-5.708, -0.576, 13.33], [-13.716, -0.625, 13.33], [-2.746, 2.11, 13.384], [-8.738, -3.266, 13.435], [-8.738, 2.79, 13.521], [-14.71, -2.547, 13.506], [-7.726, 0.112, 13.498], [-13.73, -5.238, 13.517], [-3.768, 3.121, 15.07], [-9.778, -2.165, 15.075], [-2.746, 0.492, 15.023], [-10.768, 0.464, 15.021], [-4.773, 1.196, 14.988], [-12.982, 1.178, 14.996], [-0.786, 1.23, 14.989], [-8.815, 1.236, 14.989], [-1.77, 3.905, 15.011], [-7.772, -1.429, 15.006], [-5.981, 3.851, 15.002], [-11.811, -1.424, 14.987], [-5.742, -0.669, 15.502], [-13.771, -0.64, 15.498], [-6.742, 2.011, 15.502], [-12.742, -3.329, 15.499], [-4.356, 4.485, 17.122], [-4.54, 7.472, 17.227], [-8.226, 2.97, 17.246], [-8.206, 6.061, 17.375], [-11.366, 1.805, 17.139], [-11.537, 4.795, 17.229], [-15.244, 0.338, 17.251], [-15.233, 3.404, 17.365], [-6.664, 3.906, 20.165], [-6.091, 7.216, 20.263], [-10.202, 2.618, 20.29], [-9.646, 5.882, 20.404], [-13.679, 1.236, 20.166], [-13.1, 4.538, 20.244], [-3.198, 5.291, 20.287], [-16.658, 3.206, 20.402], [-4.756, 3.883, 23.223], [-4.025, 7.226, 23.223], [-8.261, 2.546, 23.223], [-7.529, 5.889, 23.223], [-11.765, 1.21, 23.223], [-11.033, 4.552, 23.223], [-15.269, -0.127, 23.223], [-14.537, 3.215, 23.223], [-6.849, 4.106, 26.065], [-6.117, 7.448, 26.065], [-10.353, 2.769, 26.065], [-9.621, 6.112, 26.065], [-13.857, 1.432, 26.065], [-13.125, 4.775, 26.065], [-3.344, 5.443, 26.065], [-16.629, 3.438, 26.065]]}, "work_of_adhesion_is_capped": "The calculated work to part is larger than the metal's own work of cohesion, so the work of adhesion is the latter. The work to part is the interface's, and a margin of under about 0.1 J/m² doesn't settle which would break first.", "notes_on_the_results": {"warnings": ["By PET-MAD's energies of known phases, these two would react, by 0.98 eV an atom. This is their contact before any new phase has grown."]}, "run_times": ["search of a film's placings with PET-MAD (128 atoms): 120 s on 16 vCPUs (AMD EPYC).", "r²SCAN+rVV10 relaxation of a slab, 5 runs (32 to 128 atoms): 97 to 2,306 s each on 16 vCPUs (AMD EPYC, Intel Xeon)."]}